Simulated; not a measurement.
{"formula": "RbCuScBr6", "space_group": "P1", "property": "relaxed structure and formation energy", "method": {"name": "r²SCAN+U+rVV10 (U = 3 eV on Cu)", "program": "dft", "known_error": "On oxides, oxysalts and halides of mono- and divalent Cu in our tests, each left out of the fit of its elements' energies, it missed measured formation enthalpies by 0.02 eV per atom on average. Its competing phases and elements may have used any of our builds. Put on one zero, their energies agreed within 0.13 meV per atom in nine of ten, but about one magnetic run in fifty ended in another state."}, "notes": ["The hull is built from a list of measured and predicted phases of these elements, in the same method. Most of those were relaxed by a learned potential and then loosely by DFT, which in a few left the potential's cell as it was.", "The energies of the metals with a U, and of O₂, F₂ and Cl₂, each have a shift that is fitted to measured formation enthalpies.", "A label such as Br1 counts that element's sites, in the structure's order.", "Our list of phases has no other structure of this formula, so none was compared.", "Its gap is called direct or indirect in the zone of the magnetic cell, which is twice as large as the crystal's primitive cell and folds its bands.", "In our tests on five chlorides and bromides, the gap in r²SCAN with a U was up to 1.5 eV too narrow.", "r²SCAN+U+rVV10 can choose the wrong magnetic order, or give one to a crystal that really has none."], "caution": "Some of these results are doubtful; see the notes after them.", "values": {"formation_energy_eV_per_atom": -1.435, "energy_above_hull_meV_per_atom": 51, "band_gap_eV": 0.96, "gap_is_direct": false, "least_direct_gap_eV": 1.04, "density_g_per_cm3": 3.95, "volume_Å3_per_atom": 31.43, "magnetic_order": "antiferromagnetic", "kind_of_order_is_decided_in_this_method": true, "net_moment_μB_per_formula_unit": 0.0, "dimensions_of_bonding": 3, "is_polar": true, "nearest_neighbours_Å": {"Cu–Br": 2.43, "Sc–Br": 2.52, "Rb–Br": 3.36}, "neighbours": {"Rb": "8 Br at 3.36 to 3.94 Å [1 more Br at 4.50 Å]", "Cu": "5 Br at 2.43 to 2.58 Å [CuBr₅ trigonal bipyramid]", "Sc": "6 Br at 2.52 to 2.74 Å [ScBr₆ octahedron, angles 81 to 104°]", "Br1": "1 Cu at 2.58 Å, 1 Sc at 2.65 Å (Cu–Br–Sc 93°) and 2 Rb at 3.52 and 3.94 Å", "Br2, Br4, Br5 and Br6": "1 Cu at 2.43 to 2.49 Å, 1 Sc at 2.65 to 2.74 Å (Cu–Br–Sc 94 to 127°) and 1 Rb at 3.36 to 3.41 Å", "Br3": "1 Sc at 2.52 Å and 2 Rb at 3.62 and 3.68 Å"}, "shortest_distances_of_other_pairs_Å": {"Cu–Sc": 3.78}, "lowest_mixture_of_other_formulas": [{"formula": "Rb3Sc2Br9", "space_group": "P6_3/mmc", "share_of_atoms": 0.518, "formation_energy_eV_per_atom": -2.017, "structure_is_from": "the Materials Project"}, {"formula": "CuBr2", "space_group": "C2/m", "share_of_atoms": 0.333, "formation_energy_eV_per_atom": -0.451, "structure_is_from": "the Materials Project"}, {"formula": "ScBr3", "space_group": "R-3", "share_of_atoms": 0.148, "formation_energy_eV_per_atom": -1.954, "structure_is_by_analogy": true}], "energy_above_that_mixture_meV_per_atom": 51}, "structure": {"cell": {"a": 6.59, "b": 6.628, "c": 6.997, "alpha": 94.31, "beta": 98.53, "gamma": 109.21}, "sites": [["Rb", "1a", 0, 0, 0], ["Cu", "1a", 0.8088, 0.3201, 0.438], ["Sc", "1a", 0.4216, 0.6206, 0.5085], ["Br", "1a", 0.0679, 0.5772, 0.249], ["Br", "1a", 0.1349, 0.2865, 0.629], ["Br", "1a", 0.4253, 0.8957, 0.7799], ["Br", "1a", 0.4967, 0.3559, 0.2291], ["Br", "1a", 0.6695, 0.9236, 0.3312], ["Br", "1a", 0.7311, 0.5169, 0.7204]], "relaxed_in": "r²SCAN+U+rVV10 (U = 3 eV on Cu)", "before_relaxation": {"source": "a calculated one from the Alexandria database", "space_group": "P1", "cell": {"a": 6.738, "b": 6.836, "c": 7.625, "alpha": 92.82, "beta": 94.49, "gamma": 113.54}, "sites": [["Rb", "1a", 0, 0, 0], ["Cu", "1a", 0.7311, 0.3303, 0.4776], ["Sc", "1a", 0.368, 0.6572, 0.5061], ["Br", "1a", 0.0476, 0.6123, 0.2714], ["Br", "1a", 0.056, 0.3386, 0.6565], ["Br", "1a", 0.4025, 0.9375, 0.7533], ["Br", "1a", 0.4453, 0.3727, 0.283], ["Br", "1a", 0.6526, 0.9701, 0.3318], ["Br", "1a", 0.6678, 0.5657, 0.7023]]}}, "notes_on_the_results": {"notes": ["DFT reaches this structure both by itself and after a learned potential has taken the relaxation's first steps. No distortion of lower symmetry was looked for, except any that an order of spins or orbitals brings, so the crystal may be unstable against one.", "The crystal's relaxation moved far from the starting structure.", "Through its 5 Br, Cu shares edges with 2 Sc, and a corner with 1 Sc. Through its 6 Br, Sc shares edges with 2 Cu, and a corner with 1 Cu. That count leaves out Rb.", "The formation energy is relative to bcc Rb, Cu's fitted energy, hcp Sc (ferromagnetic in r²SCAN+rVV10, unlike the real metal; the moments lower that metal by about 40 meV per Sc atom) and solid Br₂.", "Occupations of the d shells' natural orbitals, out of 1 for each spin, with U = 3 eV on Cu: Cu, majority 1.00 × 4, 0.99 and minority 1.00 × 4, 0.56.", "The electrons with a U may settle in several states, and this is the lowest that a search found in this cell."]}, "run_times": {"relaxation_and_ground_state": ["The learned potential PET-MAD, first guess at the structure, which DFT may not use (9 atoms): 11 s on 4 vCPUs (Intel Xeon).", "r²SCAN+U+rVV10 single point, 29 runs (spin-polarised): from 8 s (9 atoms, 80 k-points, light settings) to 72 s (18 atoms, 72 k-points) on 16 vCPUs, summing to 14 min.", "r²SCAN+U+rVV10 single point (9 atoms, 80 k-points, light settings): 32 s on 4 vCPUs (Intel Xeon).", "r²SCAN+U+rVV10 search for the lowest filling of the orbitals, 2 runs (9 atoms, 8 k-points, spin-polarised, light settings): 32 to 36 s each on 4 vCPUs (Intel Xeon).", "r²SCAN+U+rVV10 search for the lowest filling of the orbitals (18 atoms, 9 k-points, spin-polarised, light settings): 17 s on 16 vCPUs (Intel Xeon).", "r²SCAN+U+rVV10 relaxation, 4 runs (9 atoms, spin-polarised): from 7 s (36 k-points, 2 steps) to 88 s (48 k-points, 14 steps) on 16 vCPUs, summing to 2.6 min.", "r²SCAN+U+rVV10 single point with band energies, 2 runs (18 atoms, 72 k-points, spin-polarised): 88 s (bands at 46 k-points) and 2.0 min (bands at 144 k-points) on 16 vCPUs (Intel Xeon).", "Together these used 5.5 vCPU-hours."]}}